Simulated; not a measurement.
{"formula": "Ta2NiAs", "space_group": "Amm2", "property": "optical response and colour of a metal", "method": {"name": "r²SCAN", "program": "dft", "known_error": "In our tests on 21 metals, its reflectance near 633 nm missed the measured one by 4 percentage points in the median, but by 19 to 28 in copper, TiN and AuAl₂, and in an earlier test by 38 in VN."}, "notes": ["The spectrum is that of independent particles, without local fields or spin–orbit coupling. The free electrons' damping isn't calculated, but taken as 0.1 eV. The transitions between bands are smeared by 0.1 eV, and their lifetimes, which would smooth peaks and dips, are left out.", "A reflectance is a flat surface's at normal incidence, and the colour is that of its mirror reflection in daylight. They and ε are means over polarisations. The film is free-standing and has that mean ε, and the sunlight is AM1.5G. The sphere is far smaller than the wavelength, and a value for a range is a mean over photon energy.", "The lowest plasmon is taken as the first energy at which ε₁ rises through zero with an ε₂ under 2, or under 5 if that zero is sharp. The strongest peak of energy loss can lie far higher. Over 8 eV ε₁ often grazes zero, so the plasmon can be many eV wide, and another zero could have counted. Its energy hasn't been tested against measurement."], "values": {"unscreened_plasma_energy_of_free_electrons_eV": 3.65, "least_unscreened_plasma_energy_over_polarisations_eV": 3.45, "polarisation_of_plasmon_and_onset": "none, as they are those of the mean ε", "lowest_plasmon_eV": 21.15, "interband_onset_eV": null, "reflectance_percent": {"450 nm": 48, "550 nm": 52, "633 nm": 52, "650 nm": 52}, "permittivity_at_633_nm": {"ε1": 8.4, "ε2": 24}, "interband_ε2": {"0.5 eV": 43, "0.75 eV": 31, "1 eV": 27, "1.25 eV": 27, "1.5 eV": 29, "2 eV": 24, "3 eV": 18, "5 eV": 14}, "colour_CIELAB": {"L*": 77, "a*": -1, "b*": 4, "C*": 4}, "sunlight_absorbed_by_an_opaque_piece_percent": 46, "daylight_through_a_10_nm_film_percent": 20, "width_of_hyperbolic_range_eV": 0.0, "absorption_of_a_small_sphere_in_water_um2_per_um3": {"400 to 700 nm": 11, "700 to 1350 nm": 4.2}, "mean_interband_ε2_from_800_to_2500_nm": 30}, "structure": {"cell": {"a": 3.606, "b": 3.431, "c": 9.812}, "sites": [["Ta", "2a", 0, 0, 0], ["Ta", "2b", 0.5, 0, 0.3232], ["Ni", "2a", 0, 0, 0.7371], ["As", "2b", 0.5, 0, 0.5967]], "relaxed_in": "r²SCAN", "starting_structure": "a calculated one from the Alexandria database"}, "ground_state": {"method": "r²SCAN", "program": "dft", "energy_above_hull_meV_per_atom": 60, "magnetic_order": "none"}, "notes_on_the_results": {"notes": ["The free electrons' plasma energy is 3.65 eV (3.7 along a, 3.4 along b and 3.8 along c). The mean ε₁ first rises through zero at 0.75 eV, but with an ε₂ of 34 that is too damped to count as a plasmon. The lowest zero that is sharp, or has little loss, is the plasmon at 21.15 eV.", "Up to 8 eV, the mean ε₂ of the transitions between bands has a local peak of 43 at 0.5 eV. It is already over 1 at 0.3 eV, the lowest energy that is looked at, so no onset is given. A clear window, in which it stays under 1 just above the plasmon, is looked for only where the plasmon lies under 5 eV.", "The absorption of a small sphere of it in water has no strong, clear peak between 0.5 and 5 eV, but rises to 37 μm² per μm³ by 5 eV. The sphere's plasmon needs ε₁ near −3.5 and a small ε₂.", "From 4.56 eV to 5.91 eV, ε₁ is negative for one polarisation and positive for another, and that is the widest of several such stretches. But to count as hyperbolic it has to be larger in size than ε₂ in both, and no such range is 0.05 eV wide. Within that stretch it comes nearest at 4.83 eV, where ε is 1.7 + 17i along a, −1.4 + 11i along b and 1.6 + 12i along c.", "The remaining notes are on the crystal's structure and ground state.", "Another structure of this formula, one from Alexandria in space group P2_1/m, lies 31 meV per atom below the crystal."]}, "run_times": {"this_property": ["r²SCAN single point with independent-particle optics (4 atoms, 972 k-points, 65 bands, k·p interpolation between the k-points): 61 s on 4 vCPUs (Intel Xeon)."]}}